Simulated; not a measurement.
{"formula": "Cs3NaAu2As2", "space_group": "Pm", "property": "Mössbauer parameters", "of": {"nucleus": "197Au"}, "method": {"name": "r²SCAN+rVV10", "program": "dft", "known_error": "Those of linear gold(I) were 11 to 38% too small, and those of square-planar gold(III) up to 1.9 mm/s off, most of all where the measured one is near zero."}, "notes": ["Spin–orbit coupling is left out, which can move the gradients at and beside Au. In our tests it moved some heavy elements' by next to nothing, and Bi's in Bi₂Se₃ by over half.", "The line was fitted to shifts from −1.47 to +2.45 mm/s, so one outside that range may be further off."], "caution": "The crystal's structure or ground state is in some doubt; see the notes after the results.", "structure": {"cell": {"a": 6.683, "b": 6.296, "c": 6.574, "beta": 105.82}, "sites": [["Cs", "1a", 0, 0, 0], ["Cs", "1a", 0.3321, 0, 0.6408], ["Cs", "1b", 0.6546, 0.5, 0.9243], ["Na", "1b", 0.3821, 0.5, 0.3286], ["Au", "2c", 0.8077, 0.2426, 0.4486], ["As", "1a", 0.5489, 0, 0.2119], ["As", "1b", 0.0791, 0.5, 0.6318]], "relaxed_in": "r²SCAN+rVV10", "starting_structure": "a calculated one from the Open Quantum Materials Database"}, "values": {"sites": {"Au": {"isomer_shift_mm_per_s": null, "quadrupole_splitting_mm_per_s": -5.53, "Vzz_1e21_V_per_m2": -52.0, "asymmetry": 0.12, "Vzz_axis": "towards a neighbouring As"}}}, "ground_state": {"method": "r²SCAN+rVV10", "program": "dft", "energy_above_hull_meV_per_atom": 51, "magnetic_order": "none"}, "notes_on_the_results": {"notes": ["The parameters are for atoms at rest. Velocities are for the γ ray of 77.3 keV. The splitting has the sign of eQVzz, for the ground level's tabulated quadrupole moment Q of +547 mb (Stone, IAEA, INDC(NDS)-0833, 2021).", "At Au the isomer shift comes out as +3.80 mm/s.", "By Löwdin's projections in the DFT code, Au's d orbitals hold 9.68 electrons, and dxy + dx²−y² − (dxz + dyz)/2 − dz² is +0.17, with z along the axis of Vzz. These counts move charge from anions to cations, so they compare only between sites with like neighbours, and to about 0.03 electron. A positive imbalance makes Vzz more positive, but uneven p orbitals, which aren't counted, often outweigh it.", "The isomer shift is against a source in Pt, from the density at the nucleus by a straight line that is fitted to the measured shifts of 12 sites. It misses those by nearly a fifth of their range, so the shift isn't given as a value.", "The remaining notes are on the crystal's structure and ground state.", "At its size, the gap in r²SCAN+rVV10 is typically 20 to 40% too narrow, by our tests, and can be under half the real one."]}, "run_times": {"this_property": ["r²SCAN+rVV10 single point with electric field gradients (8 atoms, 144 k-points): 64 s on 4 vCPUs (Intel Xeon).", "r²SCAN+rVV10 single point (8 atoms, 144 k-points): 41 s on 4 vCPUs (Intel Xeon).", "Together these used 7.0 vCPU-minutes."]}}